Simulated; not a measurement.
{"formula": "BaNiSi2", "space_group": "R-3m", "property": "Bader charges", "method": {"name": "r²SCAN, with Bader's analysis of the density", "program": "our DFT code", "known_error": "In our tests on over 100 crystals, our DFT code's and VASP's mean charges of an element differed by 0.01 e in the median, and by about 0.3 e at most, in perchlorates, where our DFT code's match a calculation with all the electrons."}, "notes": ["A Bader charge is not an oxidation state: in a salt it's usually smaller, and in an alloy it also counts how the atoms share the space.", "Our own script averages the atoms' charges, and gives any maximum of the density on a bond between two like atoms of a non-metal or metalloid to those atoms.", "Electrons between the atoms, as in an electride, count as an atom's unless the density has a maximum there."], "structure": {"cell": {"a": 3.947, "c": 18.292}, "sites": [["Ba", "3a", 0, 0, 0], ["Ni", "3b", 0, 0, 0.5], ["Si", "6c", 0, 0, 0.2008]], "relaxed_in": "r²SCAN", "starting_structure": "a calculated one from the Alexandria database"}, "values": {"mean_charges_e": {"Ba": 1.14, "Ni": -0.67, "Si": -0.23}, "mean_basin_volumes_Å3": {"Ba": 27.3, "Ni": 16.2, "Si": 19.4}}, "ground_state": {"method": "r²SCAN", "program": "our DFT code", "energy_above_hull_meV_per_atom": 41, "magnetic_order": "none"}, "notes_on_the_results": {"notes": ["The remaining notes are on the crystal's structure and ground state.", "The crystal lies 41 meV per atom above another structure of this formula, one from Alexandria in space group Pmmn."]}, "run_times": {"this_property": ["Our DFT code, r²SCAN single point with Bader charges (4 atoms, 2,916 k-points): 23 s on 4 vCPUs (AMD EPYC)."]}}